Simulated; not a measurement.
{"formula": "UZrSe4", "space_group": "C2/m", "property": "plasma frequency and Fermi velocity", "method": {"name": "r²SCAN+rVV10", "program": "The DFT code and BoltzTraP2 26.3.1", "known_error": "In our tests on 28 metals, its plasma frequencies missed the measured ones by 13% in the median and were mostly too high, most of all in the magnets Fe and FeSn, at 1.7 and 2.6 times the measured."}, "notes": ["BoltzTraP2 interpolated the bands from 914 irreducible k-points. The sums over the Fermi surface are at 300 K, without spin–orbit coupling. The plasma frequency is Drude's, unscreened. All electrons are taken to have one mean free path λ, which isn't calculated. Correlations that make electrons heavier are left out.", "In reality an actinide's 5f bands are much changed by spin–orbit coupling and by correlation, which are left out, so these figures are only a rough guide wherever those bands reach the Fermi level.", "These are the figures of the magnetic order that is given, and can change much with that order.", "The remaining notes are on the crystal's structure and ground state.", "A partly filled 5f shell has several states in r²SCAN, and a calculation can end in one that is up to 0.1 eV per atom above the lowest, with another gap and another ranking of the magnetic orders.", "The ground state's moments on uranium are the spins alone, without the orbital moments that spin–orbit coupling brings. The real moments on uranium, and their order, may be quite different, or they may vanish.", "r²SCAN puts the filled 5f levels of uranium too high and the empty ones too low, which can close a gap, and then makes its magnetic order unreliable.", "r²SCAN+rVV10 can give a metal moments that are too large, or that the real one lacks, and can choose the wrong order."], "caution": "Some of these results are doubtful; see the notes after them.", "structure": {"cell": {"a": 12.709, "b": 3.982, "c": 6.888, "beta": 101.04}, "sites": [["U", "2a", 0, 0, 0], ["Zr", "2d", 0, 0.5, 0.5], ["Se", "4i", 0.1218, 0, 0.3873], ["Se", "4i", 0.3759, 0, 0.1382]], "relaxed_in": "r²SCAN+rVV10", "starting_structure": "a calculated one from the Alexandria database"}, "values": {"plasma_frequency_eV": 1.31, "rms_fermi_velocity_1e5_m_per_s": 2.27, "resistivity_times_mean_free_path_1e-16_ohm_m2": 73.6, "lowest_plasma_frequency_eV": 0.22, "highest_plasma_frequency_eV": 1.76, "resistivity_times_mean_free_path_along_best_axis_1e-16_ohm_m2": 45.3, "resistivity_times_mean_free_path_along_worst_axis_1e-16_ohm_m2": null, "spin_polarisation_of_current_percent": 100}, "ground_state": {"method": "r²SCAN+rVV10", "program": "dft", "energy_above_hull_meV_per_atom": 55, "magnetic_order": "ferromagnetic", "kind_of_order_is_decided_in_this_method": false}, "notes_on_the_results": {"notes": ["The plasma frequency is 1.76 eV along b, 1.40 along c and 0.22 normal to the bc plane, with a root mean square of 1.31.", "The resistivity times λ is 45.3 × 10⁻¹⁶ Ω m² along b, 55.2 along c and 1800 normal to the bc plane, with a harmonic mean of 73.6. A product of over 999 isn't given as a value, since it is only rough, and the k-mesh's noise can make it far too low.", "The mean plasma frequency is 1.31 eV for the majority spin and 0.00 eV for the minority spin, which add in squares. In these sums the two spins have 0.36 and 0.00 states per eV and atom. With one relaxation time, the current's spin polarisation is 100%, in favour of the majority spin.", "The remaining notes are on the crystal's structure and ground state.", "The magnetic order is undecided, since the lowest states are too close to rank with confidence."]}, "run_times": {"this_property": ["r²SCAN+rVV10 single point with band energies, 5 runs (6 atoms, 640 k-points, spin-polarised): from 36 s (bands at 121 k-points) to 54 s (bands at 320 k-points) on 16 vCPUs (Intel Xeon), summing to 3.7 min.", "BoltzTraP2, band interpolation and Boltzmann transport, 3 runs (6 atoms, 4 bands): from 3 s (348 irreducible k-points) to 5 s (914 irreducible k-points) on 4 vCPUs (Intel Xeon), summing to 12 s.", "Together these used 61 vCPU-minutes."]}}